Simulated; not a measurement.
{"formula": "K2TeO3", "space_group": "P-3", "property": "lattice thermal conductivity", "of": {"temperature_K": 300}, "method": {"name": "the phonons' Boltzmann equation with three-phonon, four-phonon and isotope scattering, and wave-like tunnelling between branches, on forces from r²SCAN", "program": "The DFT code, phono3py 4.13 and FourPhonon 1.3, with our own scripts for the force constants", "known_error": "In our tests near 300 K, some in PBEsol, crystals that were too anharmonic for this method or had imaginary modes came out at 0.3 to 4 times the measured value."}, "notes": ["An element's sites are numbered in the order in which the structure lists them.", "Wavevectors q are in the reciprocal axes of the conventional cell.", "The values leave out spin–orbit coupling.", "The remaining notes are on the crystal's structure and ground state.", "The gap in r²SCAN is typically 20 to 30% too narrow, by our tests."], "caution": "Some of these results are doubtful; see the notes after them.", "structure": {"cell": {"a": 6.293, "c": 7.045}, "sites": [["K", "1a", 0, 0, 0], ["K", "1b", 0, 0, 0.5], ["K", "2d", "1/3", "2/3", 0.1211], ["Te", "2d", "1/3", "2/3", 0.6419], ["O", "6g", 0.1058, 0.3792, 0.7635]], "relaxed_in": "r²SCAN", "starting_structure": "a measured one from the Crystallography Open Database"}, "values": {"conductivity_W_per_m_K": null}, "ground_state": {"method": "r²SCAN", "program": "dft", "energy_above_hull_meV_per_atom": 0, "magnetic_order": "none"}, "notes_on_the_results": {"notes": ["The conductivity isn't settled, since at 300 K the calculated widths of its phonons are on average 8.7% of their frequencies, and we trust this perturbation theory only up to 8%. Without four-phonon scattering, whose calculated rates are unsure once they are so high, the mean width would be 4.1%. The fitted force constants give no imaginary phonon.", "The solution itself came to 0.84 W/(m K), as a mean over directions. That and the figures below may be far off, and count as no values. In our tests, crystals that were too anharmonic mostly came out at 0.4 to 0.9 times their measured conductivities, but CuI at 4 times. The force constants were fitted to the forces in 118 randomly displaced supercells, with Born charges found by perturbation theory with r²SCAN.", "By direction, the solution came to 0.91 W/(m K) in the plane of a and b, and 0.70 along c.", "The heat capacity is 1.75 MJ/(m³ K). In displacements as large as classical thermal motion's, the cubic forces are 21% of the harmonic ones. The strongest bonds set that figure, which says little of a loosely held atom. Over all the modes, most of which carry little heat, the phonons' widths are on average 8.7% of their frequencies, and would be 4.1% without four-phonon scattering. Four-phonon collisions make 32% of the scattering of those that carry the heat.", "Half of the heat is carried by phonons below 40 cm⁻¹, and nine tenths below 140, in a spectrum that reaches 772 and whose widest gap runs from 369 to 714. Half is carried by free paths of over 6.9 nm, in modes that hold 1.0% of the heat capacity. Half is carried by phonons that are faster than 1.9 km/s, and half by those that live longer than 3.4 ps. These medians follow whichever modes still carry the heat, so more scattering can raise them.", "By frequency, in steps of 50 cm⁻¹ from zero, the shares of the heat are 64, 23, 5, 3, 0, 0 and 4%, with 2% above 350. By branch, counted from the lowest at each wavevector, the first 6 carry 18, 25, 29, 3, 3 and 2%, and the other 30 together 19%.", "These are the 8 modes with the largest shares of the heat on this mesh of 729 wavevectors, each with its number of equivalent wavevectors, its frequency, speed and lifetime, and their joint share: branch 3 at q = (1/9, 0, 0), ×6, 27 cm⁻¹, 3.8 km/s, 10 ps, 7.2%; branch 2 at q = (1/9, 0, 0), ×6, 15 cm⁻¹, 2.1 km/s, 16 ps, 3.5%; branch 3 at q = (0, 1/9, 1/9), ×6, 31 cm⁻¹, 3.5 km/s, 5.8 ps, 2.8%; branch 3 at q = (1/9, 0, 1/9), ×6, 30 cm⁻¹, 3.4 km/s, 5.7 ps, 2.7%; branch 3 at q = (0, 0, 1/9), ×2, 19 cm⁻¹, 3.5 km/s, 16 ps, 2.4%; branch 2 at q = (0, 1/9, 1/9), ×6, 19 cm⁻¹, 2.2 km/s, 12 ps, 2.2%; branch 2 at q = (1/9, 0, 1/9), ×6, 19 cm⁻¹, 2.2 km/s, 11 ps, 2.2%; branch 1 at q = (1/9, 0, 0), ×6, 13 cm⁻¹, 1.9 km/s, 12 ps, 2.0%. The modes nearest Γ also stand for the longer waves that the mesh misses, so their shares, and those of the lowest frequencies, depend on the mesh. The four-phonon rates are sampled at random, so the lifetime and share of a mode that is scattered mostly that way can be far off.", "It would be 60% higher without four-phonon scattering, the same with one isotope of each element, and the same by relaxation times, which treat every collision as resisting the flow. Tunnelling between modes gives 34% of it, or 0.29 W/(m K), which is left out of the shares of the heat above. Our own correction for the longest sound waves, which phono3py's mesh samples poorly, gives 9% of the conductivity. In grains of 100 nm, whose walls scatter every phonon, it is 0.78 W/(m K), or 93% as much. That includes 0.29 W/(m K) of tunnelling, which was calculated again with the walls' scattering added to the modes' widths. Of the heat in those grains, tunnelling aside, half is carried below 43 cm⁻¹ and nine tenths below 154, and the lowest three branches carry 69%. With tunnelling, the conductivity within such a grain is 0.84 W/(m K) along a, 0.84 along b and 0.64 along c. Tunnelling isn't calculated again for the mean values without four-phonon scattering and with one isotope of each element, but is held at 0.29 W/(m K).", "By the fitted force constants, the lowest optical mode at Γ is 72 cm⁻¹, moving the atoms mostly perpendicular to c, with 70% of its kinetic energy on Te, 19% on O and 10% on K (10% on K3); and the lowest mode of the waves that double the cell, at M, is 30 cm⁻¹, moving the atoms mostly perpendicular to c, with 42% of its kinetic energy on K (29% on K3), 37% on O and 21% on Te. Under 40 cm⁻¹ the fit can be off by tens of cm⁻¹, and can hide a weak instability. A mode can be low because its atoms are heavy, so these shares needn't show which atom is held most loosely.", "At 300 K its phonons are strongly damped. Heat then also shifts their frequencies, which is left out, and can change the value by a third or more.", "A separate calculation of its harmonic spectrum, by frozen waves, found no imaginary mode at its own wavevectors."]}, "run_times": {"this_property": ["Drawing of randomly displaced supercells: 2 s on 4 vCPUs (Intel Xeon).", "r²SCAN single point, 62 runs: from 7 s (60 atoms, 4 k-points) to 16 s (60 atoms, 2×2×2 k-mesh) on 16 vCPUs, summing to 10 min.", "r²SCAN single point, 60 runs: from 13 s (36 atoms, 4 k-points) to 23 s (48 atoms, 4 k-points) on 4 vCPUs (AMD EPYC), summing to 18 min.", "r²SCAN DFPT permittivity and Born charges with their ground state (12 atoms, 4×4×4 k-mesh, further k-points of its own for the field's response): 9 s on 16 vCPUs (AMD EPYC).", "phono3py and FourPhonon, phonon Boltzmann transport with three-phonon scattering and randomly sampled four-phonon processes, after a fit of force constants to given forces (12 atoms, 729 three-phonon q-points): 18 min on 16 vCPUs (AMD EPYC).", "Together these used 8.7 vCPU-hours."]}}